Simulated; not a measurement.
{"formula": "NaTlCd2O4", "space_group": "I4/mmm", "property": "refractive index and optical absorption", "method": {"name": "r²SCAN by independent particles, moved to HSE06's gap, without excitons, local fields, phonons or spin–orbit coupling", "program": "dft", "known_error": "In our tests on 54 crystals with direct gaps over 1.2 eV, it missed the refractive index measured below the gap by 3% on average, while Abbe numbers were about a quarter too high, and absorption near the edge was often only half the measured."}, "notes": ["If p, d or f levels of Tl form a band edge, spin–orbit coupling mixes them, which can shrink the spread between polarisations.", "The onsets share the error of HSE06's gap. In our tests on 31 oxides and halides of Zn, Cd, Ga, In, Ge, Sn or Sb, HSE06's gap was nearly always narrower than the measured one, by 0.55 eV on average.", "The remaining notes are on the crystal's structure and ground state.", "The gap of an oxide of Zn, Cd, In or tetravalent Sn in r²SCAN is often half the real one."], "caution": "Some of these results are doubtful; see the notes after them.", "values": {"refractive_index_at_long_wavelengths": 2.28, "electronic_permittivity": 5.22, "refractive_index_at_589_nm": 2.58, "refractive_index_at_589_nm_by_polarisation": {"across c": 2.61, "along c": 2.51}, "birefringence_at_long_wavelengths": 0.013, "birefringence_at_589_nm": 0.107, "abbe_number": null, "onset_of_direct_absorption_at_1_per_μm_eV": 2.08, "onset_above_band_gap_eV": 1.18, "onset_of_direct_absorption_at_10_per_μm_eV": 2.87, "direct_absorption_at_589_nm_per_μm": 1.6, "efficiency_of_an_ideal_solar_cell_0.5_μm_thick_by_direct_absorption_percent": 6.6}, "structure": {"cell": {"a": 4.733, "c": 9.324}, "sites": [["Na", "2a", 0, 0, 0], ["Tl", "2b", 0, 0, 0.5], ["Cd", "4d", 0, 0.5, 0.25], ["O", "4c", 0, 0.5, 0], ["O", "4e", 0, 0, 0.2635]], "relaxed_in": "r²SCAN", "starting_structure": "a calculated one from the Alexandria database"}, "ground_state": {"method": "r²SCAN", "program": "dft", "energy_above_hull_meV_per_atom": 17, "magnetic_order": "none"}, "notes_on_the_results": {"notes": ["Every transition is moved up by 0.86 eV, which makes the least direct gap 2.05 eV, as in HSE06. The band gap in HSE06 is 0.89 eV, and without phonons nothing is absorbed between the two.", "The transition across r²SCAN's least direct gap, at Γ, is allowed: its Kane energy 2|p|²/m is 2.39 eV, as a mean over polarisations (3.6 across c and 0.00 along c). That is summed over the 2 transitions within about 0.03 eV of the lowest.", "Some polarisation reaches 1 per μm at 2.06 eV, and at 2.43 eV all of them do, a spread of 0.37 eV. By axis, it is first reached at 2.06 eV across c and 2.43 eV along c.", "Up to 9 eV, the mean ε₂, smoothed by 0.1 eV, has peaks of 3.9 at 4.0 eV, 3.8 at 5.5 eV, 5.0 at 6.8 eV and 4.1 at 7.7 eV.", "Light of 589 nm lies above the direct gap, so the index there is the real part of a complex one, which we haven't tested and which can change fast with the wavelength. The mean index rises by 0.1668 from 656 to 486 nm, for an Abbe number of 9.5, which doesn't count, since the crystal absorbs at or near those wavelengths.", "Sunlight (AM1.5G) offers 52.1 mA/cm² above the band gap of 0.89 eV, of which a film 500 nm thick on a mirror, with no reflection at its front, absorbs 12.7 by direct transitions. With only the radiative loss of a perfect absorber with that gap, a film's efficiency would be 6.6%. With so indirect a gap a real film also absorbs with a phonon's help, as silicon does, and could be far more efficient."]}, "run_times": {"this_property": ["HSE06 single point with band energies (8 atoms, 147 k-points, bands at 2 k-points): 20 s on 16 vCPUs (Intel Xeon).", "r²SCAN single point with independent-particle optics (8 atoms, 400 k-points, 200-point k-mesh for the optics, 67 bands, k·p interpolation between the k-points): 39 s on 4 vCPUs (Intel Xeon).", "r²SCAN single point with independent-particle optics (8 atoms, 400 k-points, 1 k-point for the optics, 11 empty bands): 14 s on 4 vCPUs (Intel Xeon).", "Together these used 8.9 vCPU-minutes."]}}